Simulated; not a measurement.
{"material": "amorphous As₃₉Ge₆Te₅₅", "nominal_atomic_percent": {"As": 39.0, "Ge": 6.0, "Te": 55.0}, "how_its_cells_were_made": "A learned potential (a NEP) cooled 6 melts of about 100 atoms (starting temperature 1200 K) at 0.7 K/ps, under 0.3 GPa, and another, PET-MAD, annealed them. VASP, in r²SCAN+rVV10 without spin, then relaxed each glass's atoms and volume at 0 K. The melts were cooled under a load, which was chosen to bring six trial glasses near their measured densities. So fast a quench leaves more disorder than a real glass has, and the composition may really crystallise or unmix.", "cell": "Number 2 of 6. One cell's values scatter about the glass's.", "atoms_in_the_cell": {"As": 40, "Ge": 6, "Te": 56}, "structure": {"method": "A learned potential's quench, last relaxed in r²SCAN+rVV10 by our DFT code.", "cubic_cell_side_angstrom": 14.937, "positions_angstrom": {"As": [[11.06, 9.44, 11.38], [7.05, 13.49, 9.97], [8.98, 10.09, 8.32], [1.96, 10.98, 12.4], [4.18, 13.58, 5.65], [0.81, 1.06, 5.67], [12.07, 4.3, 13.07], [9.38, 1.54, 1.91], [6.47, 3.82, 12.84], [9.84, 3.19, 13.02], [2.2, 7.31, 12.91], [11.09, 5.19, 1.61], [10.68, 14.03, 14.02], [14.45, 2.12, 11.43], [7.73, 12.7, 4.37], [14.15, 6.98, 3.11], [4.28, 3.13, 4.14], [2.84, 7.73, 0.39], [7.26, 2.33, 9.48], [7.81, 4.1, 3.35], [0.89, 4.57, 5.11], [0.43, 8.99, 12.56], [12.05, 0.03, 4.53], [7.4, 6.26, 4.48], [12.29, 13.99, 0.98], [8.88, 12.99, 0.48], [1.54, 6.29, 3.5], [10.66, 11.03, 6.7], [14.68, 8.15, 10.32], [3.86, 11.95, 8.48], [4.88, 4.65, 2.21], [1.1, 9.06, 8.48], [0.9, 10.71, 1.97], [10.86, 7.35, 2.76], [13.57, 4.98, 1.75], [4.87, 12.52, 10.66], [2.2, 13.5, 2.57], [4.53, 14.17, 3.25], [5.06, 6.66, 3.68], [10.49, 14.41, 2.7]], "Ge": [[13.69, 3.76, 9.68], [2.04, 12.59, 4.85], [4.75, 0.66, 12.68], [10.62, 1.86, 7.99], [4.85, 9.68, 8.64], [10.53, 1.49, 14.67]], "Te": [[3.7, 1.04, 10.36], [5.08, 3.77, 9.34], [3.27, 0.89, 6.6], [11.44, 10.4, 13.83], [5.74, 11.82, 2.9], [5.09, 6.0, 12.28], [8.91, 9.43, 14.26], [10.03, 14.89, 6.26], [12.74, 13.92, 9.87], [14.53, 8.56, 1.06], [13.08, 1.48, 0.33], [7.5, 11.78, 13.56], [2.34, 4.79, 1.47], [4.12, 5.28, 5.72], [10.9, 0.92, 10.42], [12.81, 3.05, 7.32], [8.79, 3.77, 7.96], [11.32, 11.12, 2.62], [3.04, 10.43, 0.39], [11.74, 6.61, 14.25], [4.77, 2.62, 14.41], [12.18, 8.96, 6.28], [7.39, 0.19, 0.83], [8.22, 7.51, 2.31], [1.51, 11.47, 9.64], [6.16, 10.09, 10.84], [10.09, 7.72, 8.65], [9.96, 11.58, 10.34], [13.14, 10.22, 10.03], [13.02, 12.44, 4.41], [3.26, 7.66, 8.96], [1.84, 3.36, 11.75], [6.28, 9.26, 6.47], [0.29, 0.38, 9.67], [10.29, 3.76, 4.21], [3.75, 13.7, 14.2], [9.26, 10.47, 4.47], [6.64, 2.25, 4.83], [14.83, 12.36, 13.19], [7.25, 14.89, 12.22], [1.73, 10.02, 4.38], [7.87, 7.13, 10.34], [6.68, 0.23, 7.95], [13.74, 3.45, 3.88], [0.18, 13.58, 6.44], [1.03, 4.88, 8.94], [10.84, 6.42, 5.21], [0.4, 5.44, 13.2], [1.21, 14.72, 14.0], [14.78, 6.3, 6.78], [7.02, 12.04, 6.87], [6.32, 6.14, 8.22], [5.42, 7.4, 14.66], [11.88, 5.35, 10.69], [8.27, 4.66, 14.52], [0.89, 0.77, 3.03]]}}, "density": {"method": "The volume that VASP's r²SCAN+rVV10 gave after the learned potential's quench.", "known_error": "It was about 4% under the measured density in 32 chalcogenide glasses and films.", "g_per_cm3": 5.27}, "thermal_conductivity": {"method": "Calculated by the harmonic theory of Allen and Feldman, in r²SCAN+rVV10 without spin, by our plane-wave PAW DFT code. That relaxed the cell's atoms again at its volume, to 0.003 eV/Å, and found its force constants by perturbation theory, at 300 eV and Γ. They were interpolated to 4×4×4 wavevectors, with the long-ranged forces of the Born charges. A mode's diffusivity sums its couplings to the others by the heat flux, and we gave that sum's delta function a Gaussian's standard deviation of 0.3 meV, which is four spacings of the lower half of the modes. The modes have Bose–Einstein statistics, and the structure is frozen at every temperature. Anharmonicity, the long free paths of sound waves, any electrons' heat and a film's interfaces are left out.", "known_error": "It usually reads low, and it failed its check on changes. For about 35 chalcogenide glasses and films at room temperature, it gave a median of about 0.75 of the measured value, and 0.6 to 1.15 for eight in ten. Most bulk selenides read about 0.7, as did Ge₂Sb₂Te₅, the best-measured film, while one laboratory's films and two Te-rich glasses mostly read high. It followed the changes among bulk Ge–Ga–Se glasses, but among like tellurides it did worse than assuming none. Other temperatures are unchecked, and many such glasses soften or crystallise below 600 K.", "at_300_k_w_per_m_k": 0.12, "along_x_y_and_z_at_300_k_w_per_m_k": [0.135, 0.116, 0.109], "by_temperature_w_per_m_k": {"100 K": 0.113, "150 K": 0.117, "200 K": 0.119, "250 K": 0.12, "300 K": 0.12, "400 K": 0.12, "500 K": 0.121, "600 K": 0.121}}, "dielectric_response": {"method": "Perturbation theory in r²SCAN+rVV10 by our DFT code, on one shifted k-point, with the ions' part from the harmonic modes at Γ. One soft mode can dominate that part in a cell.", "known_error": "These weren't checked against measurements, and defect levels in a quenched cell's gap can inflate them. In 99 chalcogenide cells the electronic constant was a median 6% above that of a method in VASP, and the static one 9%. In this cell, the program warned that the k-points may be too few for this response.", "electronic_dielectric_constant": 14.7, "static_dielectric_constant": 23.9, "mean_born_charges_e": {"As": 0.73, "Ge": 1.98, "Te": -0.73}}, "run_times": ["r²SCAN+rVV10 relaxation, perturbation theory with a field and Allen–Feldman sums in our DFT code (102 atoms): 3,094 s on 16 vCPUs (AMD EPYC)."]}